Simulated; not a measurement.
{"formula": "La8Ge5Sb", "space_group": "I-4", "property": "orbital make-up of the electronic states", "method": {"name": "r²SCAN, with Löwdin's projections of the states", "program": "our DFT code", "known_error": "In our tests on 61 crystals, our DFT code and VASP agreed within 0.05 eV on a centre and 1 point on a share nine times in ten, but another choice of orbitals often changes a share by 10 to 60% of itself, and typically moves a centre by 0.1 eV, or by 0.3 for an early metal's d and 0.7 for a metal's p."}, "notes": ["Our DFT code projects the states on free atoms' orbitals, made orthogonal by Löwdin's method, and our own script averages over energy, so counts and shares are approximate.", "A shell's centre is the mean energy of the middle 80% of its filled states, over all its element's atoms, and its marks are the means around their 10% and 90% points. Its count includes its share of the bonds, so a formally empty shell has one too.", "Energies are from the Fermi level, and states are counted down to −12 eV, or −17 for La 5d, Ge 4s, Ge 4p, Sb 5s and Sb 5p. A shell may have gaps between its marks, so its centre is a mean and needn't be a level. Weight in a distant band can pull a mark far out, and the centre too.", "Densities of states are of both spins, and are converged to about 5%, except beside narrow peaks and in dips. Those at the Fermi level are averaged over about 0.1 eV, so beside a steep edge they take in its tail.", "The rest of the states lies in shells that aren't named, such as most elements' outer s, or in no orbital, as between the atoms. Most metals' empty p shells aren't projected on, so their neighbours' counts and shares take in part of that weight.", "The d shell of La is wide enough to take in part of the neighbours' states, so its weight in the filled states and at the Fermi level can be too high.", "The f shell of La is empty in the free atom, so its count is mixed in from other states, and its weight in the filled states and at the Fermi level depends much on the projection.", "These states are calculated without spin–orbit coupling, which would split Sb 5p."], "values": {"filled_shells": {"La 5d": {"electrons_per_atom": 2.0, "centre_eV": null, "lower_mark_eV": null, "upper_mark_eV": -0.7}, "La 4f": {"electrons_per_atom": 0.1, "centre_eV": -1.41, "lower_mark_eV": -4.0, "upper_mark_eV": -0.6}, "Ge 4s": {"electrons_per_atom": 1.4, "centre_eV": -7.81, "lower_mark_eV": -8.1, "upper_mark_eV": -7.3}, "Ge 4p": {"electrons_per_atom": 3.0, "centre_eV": -1.61, "lower_mark_eV": -2.7, "upper_mark_eV": -0.9}, "Sb 5s": {"electrons_per_atom": 1.5, "centre_eV": -9.39, "lower_mark_eV": -9.5, "upper_mark_eV": -8.8}, "Sb 5p": {"electrons_per_atom": 3.7, "centre_eV": -2.65, "lower_mark_eV": -3.2, "upper_mark_eV": -1.4}}, "states_at_the_fermi_level_per_eV_per_atom": 0.72, "mean_states_per_eV_per_atom_in_ranges_from_the_fermi_level": {"−1.5 to 0 eV": 0.7, "−0.3 to 0 eV": 0.24, "0 to 0.3 eV": 1.05, "0 to 1.5 eV": 1.08}, "shares_at_the_fermi_level_percent": {"La 5d": 83, "La 4f": 6, "Ge 4p": 5, "Sb 5p": 1, "the rest": 4}, "states_at_the_fermi_level_per_eV_per_atom_of_its_element": {"La 5d": 1.05, "La 4f": 0.075, "Ge 4s": 0.009, "Ge 4p": 0.1, "Sb 5s": 0.007, "Sb 5p": 0.068}}, "structure": {"cell": {"a": 9.472, "c": 9.415}, "sites": [["La", "8g", 0.0647, 0.313, 0.9376], ["La", "8g", 0.0689, 0.1737, 0.312], ["Ge", "2a", 0, 0, 0], ["Ge", "8g", 0.1266, 0.2493, 0.6245], ["Sb", "2c", 0, 0.5, 0.25]], "relaxed_in": "r²SCAN", "starting_structure": "a calculated one from the Alexandria database"}, "ground_state": {"method": "r²SCAN", "program": "our DFT code", "energy_above_hull_meV_per_atom": 4, "magnetic_order": "none"}, "notes_on_the_results": {"notes": ["Part of La 5d lies far down, among the s bands, which pull its lower mark down to −6.4 eV, and can pull its centre too, which comes out at −2.06 eV, so neither is given as a value.", "Within 1.5 eV of the Fermi level the density of states, per eV and atom and averaged over about 0.1 eV, is highest (2.09) at the upper end of that range. Within 1.5 eV of the Fermi level it is lowest (0.014) at −0.35 eV."]}, "run_times": {"this_property": ["Our DFT code, r²SCAN single point with density of states (14 atoms, 6×6×6 k-mesh, 10×10×10 k-mesh for the density of states): 2.1 min on 16 vCPUs (AMD EPYC)."]}}